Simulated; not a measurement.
{"formula": "Cs3LaU2Se9", "space_group": "P-3m1", "property": "relaxed structure and formation energy", "method": {"name": "r²SCAN+rVV10", "program": "dft", "known_error": "On compounds of Pa to Cm in our tests, with or without rVV10, it missed over 50 measured formation enthalpies by 0.07 to 0.08 eV per atom and 147 volumes by 2.2% on average. Its competing phases and elements may have used any of our builds. Put on one zero, their energies agreed within 0.13 meV per atom in nine of ten, but about one magnetic run in fifty ended in another state."}, "notes": ["A learned potential took the relaxation's first steps, and DFT finished it. No distortion of lower symmetry was looked for, except any that an order of spins or orbitals brings, so the crystal may be unstable against one.", "The values with spin–orbit coupling rest on a further run, with no atom moved. All the others leave it out. With Pa to Cm we haven't tested the coupling's effect on the formation energy against measurement, and it can differ much between functionals and between programs.", "The hull is built from a list of measured and predicted phases of these elements, in the same method. Most of those were relaxed by a learned potential and then loosely by DFT, which in a few left the potential's cell as it was.", "In our tests the cohesive energies of Th to Cm missed by up to 1 eV per atom.", "A label such as Cs1 counts that element's sites, in the structure's order.", "The formation energy is relative to bcc Cs, double hcp La, α-U and trigonal Se.", "Our list of phases has no other structure of this formula, so none was compared.", "Uranium has no stable isotope, so this crystal is radioactive.", "Its two gaps alone don't show whether spin–orbit coupling has inverted the bands.", "With spin–orbit coupling a gap in r²SCAN+rVV10 is usually too narrow, unless the bands are inverted, so it needn't be nearer the real one than the gap without."], "caution": "Some of these results are doubtful; see the notes after them.", "structure": {"cell": {"a": 7.793, "c": 9.609}, "sites": [["Cs", "1a", 0, 0, 0], ["Cs", "2d", "1/3", "2/3", 0.3364], ["La", "1b", 0, 0, 0.5], ["U", "2d", "1/3", "2/3", 0.8391], ["Se", "3e", 0.5, 0, 0], ["Se", "6i", 0.1744, 0.8256, 0.6823]], "relaxed_in": "r²SCAN+rVV10", "before_relaxation": {"source": "a calculated one from the Alexandria database", "space_group": "P-3m1", "cell": {"a": 7.882, "c": 9.707}, "sites": [["Cs", "1a", 0, 0, 0], ["Cs", "2d", "1/3", "2/3", 0.3358], ["La", "1b", 0, 0, 0.5], ["U", "2d", "1/3", "2/3", 0.839], ["Se", "3e", 0.5, 0, 0], ["Se", "6i", 0.1747, 0.8253, 0.6821]]}}, "values": {"formation_energy_eV_per_atom": -1.473, "energy_above_hull_meV_per_atom": 84, "cohesive_energy_eV_per_atom": 4.33, "band_gap_eV": 0.4, "gap_is_direct": true, "least_direct_gap_eV": 0.4, "density_g_per_cm3": 5.67, "volume_Å3_per_atom": 33.69, "magnetic_order": "none", "formation_energy_with_spin_orbit_eV_per_atom": -1.497, "band_gap_with_spin_orbit_eV": 0.09, "least_direct_gap_with_spin_orbit_eV": 0.09, "dimensions_of_bonding": 3, "is_polar": false, "nearest_neighbours_Å": {"U–Se": 2.62, "La–Se": 2.93, "Cs–Se": 3.85}, "neighbours": {"Cs1": "12 Se (6 at 3.85 and 6 at 3.90 Å) [CsSe₁₂ cuboctahedron]", "Cs2": "12 Se (6 at 3.90, 3 at 3.94 and 3 at 3.96 Å) [CsSe₁₂ cuboctahedron]", "La": "6 Se at 2.93 Å [LaSe₆ octahedron]", "U": "6 Se (3 at 2.62 and 3 at 2.73 Å) [USe₆ octahedron]", "Se1": "2 U at 2.73 Å (180° apart) and 4 Cs (2 at 3.90 and 2 at 3.94 Å)", "Se2": "1 U at 2.62 Å, 1 La at 2.93 Å and 4 Cs (1 at 3.85, 2 at 3.90 and 1 at 3.96 Å)"}, "lowest_mixture_of_other_formulas": [{"formula": "CsUSe3", "space_group": "Pm-3m", "share_of_atoms": 0.667, "formation_energy_eV_per_atom": -1.48, "structure_is_from": "Alexandria"}, {"formula": "LaSe2", "space_group": "P2_1/c", "share_of_atoms": 0.133, "formation_energy_eV_per_atom": -2.043, "structure_is_from": "the Materials Project"}, {"formula": "Cs2Se3", "space_group": "Cmc2_1", "share_of_atoms": 0.111, "formation_energy_eV_per_atom": -1.013, "structure_is_from": "the Materials Project"}, {"formula": "CsLaSe2", "space_group": "R-3m", "share_of_atoms": 0.089, "formation_energy_eV_per_atom": -2.095, "structure_is_by_analogy": true}], "energy_above_that_mixture_meV_per_atom": 84}, "notes_on_the_results": {"notes": ["With a gap as narrow as this crystal's, r²SCAN+rVV10 can put the wrong valley lowest, as it does in Ge.", "Through its 6 Se, La shares corners with 6 U. Through its 6 Se, U shares corners with 3 La and 3 U (U–Se–U 180°). That count leaves out Cs.", "No moments survive from a start with parallel spins.", "The band gap is direct, at A.", "In r²SCAN+rVV10, a gap as narrow as this crystal's is often half the real one, or less."]}, "run_times": {"relaxation_and_ground_state": ["The learned potential PET-OMat, first guess at the structure, which DFT may not use (15 atoms): 9 s on 4 vCPUs (AMD EPYC).", "r²SCAN+rVV10 single point, 3 runs (15 atoms): from 16 s (36 k-points) to 32 s (100 k-points) on 4 vCPUs (Intel Xeon), summing to 80 s.", "r²SCAN+rVV10 single point (15 atoms, 144 k-points): 14 s on 16 vCPUs (Intel Xeon).", "r²SCAN+rVV10 relaxation (15 atoms, 36 k-points, 4 steps): 62 s on 16 vCPUs (Intel Xeon).", "r²SCAN+rVV10 single point with band energies (15 atoms, 4×4×4 k-mesh, bands at 38 k-points): 29 s on 16 vCPUs (Intel Xeon).", "r²SCAN+rVV10 single point with band energies (15 atoms, 4×4×4 k-mesh, bands at 7 k-points): 28 s on 4 vCPUs (Intel Xeon).", "r²SCAN+rVV10+SOC single point with band energies, 2 runs (15 atoms, 36 k-points): 31 s (with a search for the band edges over many further k-points) and 44 s (bands at 8 k-points) on 16 vCPUs (Intel Xeon).", "Together these used 56 vCPU-minutes."]}}